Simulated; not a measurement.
{"formula": "Nb2AlC", "space_group": "P6_3/mmc", "property": "the elastic constants, and the bulk, shear and Young's moduli", "method": {"name": "small strains, starting from the crystal as relaxed in LDA", "program": "our DFT code", "run_in": "LDA", "as_run": ["Our DFT code strained the relaxed crystal, in LDA."], "in_general": "The cell is strained slightly along each independent direction, its atoms are relaxed, and the elastic constants are read from the stresses, in the ground state's own method and magnetic order. The moduli are Hill's means for a dense polycrystal at 0 K. They say how a perfect crystal gives at first, and nothing of when it yields or breaks. Our DFT code, VASP or ABINIT gives the forces and stresses, and our own scripts fit the constants to them. Outside our DFT code they also relax the atoms, and they correct VASP's stress for its cutoff."}, "notes": ["Our DFT code strained the relaxed crystal, in LDA."], "values": {"bulk_modulus_in_GPa": 192, "shear_modulus_in_GPa": 125, "Young's_modulus_in_GPa": 308}, "structure": {"cell": {"a": 3.077, "c": 13.738}, "sites": [["Nb", "4f", "1/3", "2/3", 0.5891], ["Al", "2c", "1/3", "2/3", 0.25], ["C", "2a", 0, 0, 0]], "relaxed_in": "LDA", "starting_structure": "a calculated one from the Materials Project"}, "notes_on_the_results": {"notes": ["Elastic constants in GPa (atoms relaxed under strains of about 2%, x along a and y in the plane of a and b): C₁₁ = 342, C₁₂ = 101, C₁₃ = 131, C₃₃ = 315, C₄₄ = 152.", "A polycrystal, by Hill's mean: bulk modulus 192 GPa, shear modulus 125 GPa, Young's modulus 308 GPa, Poisson's ratio 0.23."]}, "run_times": {"this_calculation": ["Our DFT code, LDA relaxation in a fixed cell for the elastic constants, 4 runs (8 atoms, 2,420 k-points): from 8 s (3 steps) to 27 s (5 steps) on 16 vCPUs (AMD EPYC), summing to 67 s."]}}